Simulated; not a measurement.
{"formula": "BiSbO4", "space_group": "C2/c", "property": "the electronic and static permittivities, Born charges and optical vibrations at Γ", "method": {"name": "the dielectric response, starting from the crystal as relaxed in r²SCAN+D3", "program": "our DFT code", "run_in": "r²SCAN+D3", "as_run": ["Our DFT code calculated the response to a field and the vibrations at Γ by perturbation theory in r²SCAN+D3, for the relaxed crystal. The k-mesh may be coarse for the vibrations. It wasn't refined further, since a small error in their forces would change the static permittivity by under 4%."], "by_quantity": ["birefringence: r²SCAN+D3, of the electrons alone, at long wavelengths; in size", "refractive index: r²SCAN+D3, of the electrons alone, at long wavelengths"], "in_general": "Perturbation theory gives the electronic permittivity and, except in most magnets, the Born charges. Where it can't take the ground state's functional, another stands in. Harmonic vibrations give the ions' part. Against measurements, r²SCAN's electronic permittivity was typically 5% off (HSE06's 2%), at worst 31% high or 66% low, and the top frequency 3%. Across 120 crystals, r²SCAN's static permittivity was typically 4% off below 20, and 21% above. Our DFT code gives the electrons' response and force constants. A repeat uses VASP. Our own scripts take slopes where runs give only forces or Berry phases, impose symmetry and sum rules, find the modes, and apply Gonze and Lee's formulas."}, "caution": "Some of these results are doubtful; see the notes after them.", "structure": {"cell": {"a": 12.012, "b": 4.904, "c": 5.464, "beta": 105.6}, "sites": [["Bi", "4e", 0, 0.2411, 0.25], ["Sb", "4c", 0.25, 0.25, 0], ["O", "8f", 0.096, 0.093, 0.962], ["O", "8f", 0.1875, 0.4524, 0.6748]], "relaxed_in": "r²SCAN+D3", "starting_structure": "a measured one from the Crystallography Open Database"}, "values": {"electronic_permittivity": 4.98, "static_permittivity": 20.2, "refractive_index": 2.231, "birefringence": 0.105, "lowest_optical_vibration_at_Γ_in_cm⁻¹": 59, "highest_vibration_at_Γ_without_the_longitudinal_shift_in_cm⁻¹": 779, "highest_vibration_at_Γ_with_the_longitudinal_shift_in_cm⁻¹": 779}, "notes_on_the_results": {"notes": ["Our DFT code calculated the response to a field and the vibrations at Γ by perturbation theory in r²SCAN+D3, for the relaxed crystal. The k-mesh may be coarse for the vibrations. It wasn't refined further, since a small error in their forces would change the static permittivity by under 4%.", "Electronic permittivity ε∞, with the ions held: 4.77 along b, and from 4.93 to 5.23 in the plane of a and c, with a mean of 4.98. Well below the gap and above the vibrations, the mean gives a refractive index of 2.231, and the birefringence is 0.105.", "Born charges in e, as means over directions: Bi +4.46 (principal values +4.13, +4.31 and +4.95), Sb +5.29 (principal values +4.61, +5.51 and +5.75), O1 −2.50 (principal values −3.36, −2.82 and −1.31), O2 −2.38 (principal values −3.13, −2.23 and −1.78).", "Static permittivity, with the ions free and the cell held: 14.8 along b, and from 20.4 to 25.5 in the plane of a and c, with a mean of 20.2. Of the 15.3 that the ions add to the mean, 3.72 comes from the vibration at 156 cm⁻¹ (kinetic energy 43% O, 37% Bi and 20% Sb), 2.76 from that at 78 cm⁻¹ (44% Bi, 39% Sb and 17% O) and 2.18 from that at 257 cm⁻¹ (80% O and 20% Sb). The polar vibrations' mean frequency, weighted by what each adds and taken over inverse squares, is 144 cm⁻¹.", "Optical vibrations at Γ, without the longitudinal shift, run from 59 to 779 cm⁻¹, and number 33. The lowest one's kinetic energy is 99% Bi, and the highest one's 100% O. With the field that a long polar wave brings, the polar vibrations reach 756 cm⁻¹ at most, so the highest frequency is still the 779 of one that isn't polar."]}, "run_times": {"this_calculation": ["Our DFT code, r²SCAN+D3 DFPT Γ-point phonons, permittivity and Born charges with their ground state (12 atoms, 60 k-points, 60-point k-mesh for the density and further k-points of its own for the field's response): 28 s on 16 vCPUs (Intel Xeon)."]}}